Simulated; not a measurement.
{"formula": "YSc2Zr", "space_group": "Amm2", "property": "orbital make-up of the electronic states", "method": {"name": "r²SCAN, with Löwdin's projections of the states", "program": "our DFT code", "known_error": "In our tests on 61 crystals, our DFT code and VASP agreed within 0.05 eV on a centre and 1 point on a share nine times in ten, but another choice of orbitals often changes a share by 10 to 60% of itself, and typically moves a centre by 0.1 eV, or by 0.3 for an early metal's d and 0.7 for a metal's p."}, "notes": ["Our DFT code projects the states on free atoms' orbitals, made orthogonal by Löwdin's method, and our own script averages over energy, so counts and shares are approximate.", "A shell's centre is the mean energy of the middle 80% of its filled states, over all its element's atoms, and its marks are the means around their 10% and 90% points. Its count includes its share of the bonds, so a formally empty shell has one too.", "Energies are from the Fermi level, and states are counted down to −17 eV. A shell may have gaps between its marks, so its centre is a mean and needn't be a level. Weight in a distant band can pull a mark far out, and the centre too.", "Densities of states are of both spins, and are converged to about 5%, except beside narrow peaks and in dips. Those at the Fermi level are averaged over about 0.1 eV, so beside a steep edge they take in its tail.", "The rest of the states lies in shells that aren't named, such as most elements' outer s, or in no orbital, as between the atoms. Most metals' empty p shells aren't projected on, so their neighbours' counts and shares take in part of that weight.", "The d shells of Y and Sc are wide enough to take in part of the neighbours' states, so their weight in the filled states and at the Fermi level can be too high."], "structure": {"cell": {"a": 5.123, "b": 3.274, "c": 12.416}, "sites": [["Y", "2a", 0, 0, 0], ["Sc", "2a", 0, 0, 0.2554], ["Sc", "2b", 0.5, 0, 0.3814], ["Zr", "2b", 0.5, 0, 0.6568]], "relaxed_in": "r²SCAN", "starting_structure": "a calculated one from the Alexandria database"}, "values": {"filled_shells": {"Y 4d": {"electrons_per_atom": 2.3, "centre_eV": -1.01, "lower_mark_eV": -2.2, "upper_mark_eV": -0.2}, "Sc 3d": {"electrons_per_atom": 1.8, "centre_eV": -0.82, "lower_mark_eV": -1.9, "upper_mark_eV": -0.2}, "Zr 4d": {"electrons_per_atom": 3.1, "centre_eV": -0.94, "lower_mark_eV": -2.0, "upper_mark_eV": -0.2}}, "states_at_the_fermi_level_per_eV_per_atom": 1.36, "mean_states_per_eV_per_atom_in_ranges_from_the_fermi_level": {"−1.5 to 0 eV": 1.33, "−0.3 to 0 eV": 1.59, "0 to 0.3 eV": 1.21, "0 to 1.5 eV": 1.29}, "shares_at_the_fermi_level_percent": {"Sc 3d": 41, "Zr 4d": 23, "Y 4d": 20, "the rest": 17}, "states_at_the_fermi_level_per_eV_per_atom_of_its_element": {"Y 4d": 1.09, "Sc 3d": 1.11, "Zr 4d": 1.22}}, "ground_state": {"method": "r²SCAN", "program": "our DFT code", "energy_above_hull_meV_per_atom": 92, "magnetic_order": "none"}, "notes_on_the_results": {"notes": ["Within 1.5 eV of the Fermi level the density of states, per eV and atom and averaged over about 0.1 eV, is highest (1.87) at −0.30 eV. It stays above half of that from −1.18 to +0.33 eV. Within 1.5 eV of the Fermi level it is lowest (0.85) at +0.40 eV."]}, "run_times": {"this_property": ["Our DFT code, r²SCAN single point with density of states (4 atoms, 847 k-points, 5,733-point k-mesh for the density of states): 53 s on 16 vCPUs (Intel Xeon)."]}}